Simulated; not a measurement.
{"film": "amorphous In–Ga–Zn oxide (In:Ga:Zn = 10:1:1)", "defect": "an oxygen vacancy", "method": "Plane-wave PAW DFT in VASP 6.6.1, with the potentials In_d, Ga_d_GW, Zn, O and H, at 450 eV, in a periodic amorphous cell of about 72 metal atoms, made self-consistent at the one k-point (¼, ¼, ¼). Each run begins with a rough one in PBEsol, which in a charged cell gives a BRMIX warning, as it starts from neutral atoms. Every run is a single point at a structure that r²SCAN relaxed in our DFT code, in a cell that a learned potential had quenched. A defect's structure is a minimum from a search about one site. It needn't be the lowest there, nor its charge the stable one. The cell has one defect for about 100 O, and a uniform background cancels any charge. Its O are matched to the perfect film's by the least movement, which also names any vacant site, and a distance from the defect is from the nearest of that site and its H. r²SCAN and LAK are meta-GGAs, and HSE06 is a screened hybrid. A shift is a core electron's binding energy, as XPS sees it, less its element's mean in the perfect cell. An initial-state shift has no hole, and is that of the depth of r²SCAN's 1s level, for the metals too. A shift with the hole comes from the cost in total energy of taking an electron from one atom's O 1s, In 3d, Ga 2p or Zn 2p shell and out of the cell, while the valence electrons relax, without spin, and the atoms and the other core electrons are held. That cost less the 1s level's depth is set against its mean over eight O, or two atoms of that metal, drawn at random from the perfect cell, and the difference is added to the initial-state shift. A defect's cell is aligned with the perfect one on the levels of the half of the atoms that lie furthest from the defect. The atoms described are any hydroxyl's O, the nearest metal to any H on metal and, where electrons are trapped, the nearby metal or pair of metals whose spheres gain most s electrons in r²SCAN. Beside an H, those must also match the metals that hold the electrons in our DFT code. If that leaves no O or no metal, the most changed one is added, which is that within 4 Å whose 1s level the defect moves most, up or down. In, Ga and Zn count as bonded to O within 2.65, 2.35 and 2.5 Å, and to H within 2.45, 2.2 and 2.25, and H to O within 1.3.", "film's_making": "The film is modelled by 7 cubic, periodic and stoichiometric cells of 177 atoms, with no surface and no hydrogen of their own. A learned potential cooled each from a melt, at 30 K/ps from 1,900 to 700 K, at no pressure. Most compositions were cooled more slowly, but those like this one then tend to crystallise. 1 more of this film's cells was dropped for beginning to crystallise. r²SCAN relaxed the cells to zero pressure, though a cube keeps a shear stress of about 1 GPa, and aged them: it put a vacancy (neutral, and +2) or a proton at each O, or a hydride beside each metal atom, relaxed, undid that and relaxed again, and kept any form that was over 0.04 eV lower with no O–O or metal–metal bond. A wider search can still find lower ones. A sputtered or ALD film isn't made so, and its structure may differ.", "known_errors": "An initial-state shift can have the wrong sign beside a defect: in our first 450 or so defects, r²SCAN's hole added 0.4 to 1.0 eV at a hydroxyl, and took 0.3 to 1.0 eV from a metal with trapped electrons, 0.2 ± 0.1 from a hydride's metal and 0.1 ± 0.2 from an O beside a vacancy. Beside a charged defect that was alone, with no free carriers, the shifts would be roughly 0.2 eV higher for each positive charge and lower for each negative one, which can be 100% of them, and that isn't added. The few drawn atoms leave the zero of the shifts with a hole unsure by about 0.04 eV, or 8% of a shift of 0.5 eV. In five defects' cells, a cutoff of 600 eV or four k-points moved r²SCAN's shifts by at most 0.01 eV, or 2% of their mean size. Between gases, such shifts were within about 5% of those of PySCF with all electrons, though each metal had only two or three gases. No larger cell was tried, and no second code has repeated a film.", "lab_check": "Against hydroxyls' measured O 1s shifts in eight crystalline hydroxides and oxyhydroxides, r²SCAN's were 14% (0.16 eV) off on average, mostly too small, which passes our bar of 25%. LAK's and HSE06's were 12% off. In amorphous InGaZnO₄, ZnGa₂O₄ and ZnAl₂O₄, seven separations of O 1s from a metal's line, less the same in that metal's own oxide, were 92% (0.23 eV) off in r²SCAN, which misses that bar, though the sources themselves scatter by 0.1 to 0.3 eV. The shifts of metal–metal bonds in GaSe and InSe had the right sign and were 33% too small, but are too few for a test. No shift at a vacancy or a hydride was checked.", "series": "XPS shifts: oxygen vacancies in amorphous In–Ga–Zn oxide (In:Ga:Zn = 10:1:1)", "cell": {"name": "cell 7, site 128", "atoms_with_no_defect": "In60 Ga6 Zn6 O105", "side_Å": 13.43, "film's_density_g/cm³": 6.57}, "charge": "0", "metals_about_the_vacant_site_in_the_perfect_film": "In2Ga", "atoms_within_4_Å_of_the_defect_or_described_below,_by_their_numbers_in_this_cell,_xyz_in_Å": "the vacant site: 0.00 0.00 0.00; In 10: -0.55 0.63 1.44; Ga 65: 1.10 1.25 -0.71; In 18: -0.47 -2.42 -0.85; O 139: 0.17 2.32 -1.93; O 72: 1.47 -2.37 -1.31; O 167: -1.39 -2.61 0.95; O 85: -0.94 2.86 0.91; O 75: 2.10 0.63 -2.27; O 88: 1.88 2.63 0.25; O 165: -0.99 -0.77 3.01; O 94: -2.74 0.76 1.61; O 142: -1.94 -1.69 -2.11; O 133: 0.87 1.68 2.87; O 103: -2.90 1.06 -1.84; Zn 71: -1.51 1.75 -2.90; Ga 61: -3.38 -0.66 -1.59; In 28: -2.76 -1.52 2.15; In 46: 1.87 -1.50 -3.13", "atoms": [{"line": "O 1s of atom 103", "is": "the most changed O within 4 Å", "neighbours_(and_how_many_O_each_metal_has)": "Ga at 1.81 Å (4 O), Zn at 1.88 Å (4 O), In at 2.15 Å (5 O)", "from_the_defect_Å": 3.6, "in_the_perfect_film": "Ga at 1.87 Å (4 O), Zn at 1.89 Å (4 O), In at 2.24 Å (5 O), In at 2.55 Å (5 O)", "moved_from_there_Å": 1.06, "initial-state_shift_in_r²SCAN_eV": 0.08, "of_which_the_change_from_the_perfect_film_eV": -0.36, "shift_with_the_hole_eV": {"r²SCAN": 0.33, "LAK": 0.33, "HSE06": 0.3}}, {"line": "In 3d of atom 10", "is": "a metal with a share of the trapped electrons", "neighbours": "O at 2.15, 2.20, 2.28 and 2.33 Å; nearest metal Ga at 2.78 Å", "from_the_defect_Å": 1.67, "in_the_perfect_film": "O at 2.06, 2.13, 2.17, 2.24, 2.26 and 2.49 Å; nearest metal In at 3.08 Å", "moved_from_there_Å": 0.48, "s_electrons_gained_in_r²SCAN": 0.12, "initial-state_shift_in_r²SCAN_eV": 0.8, "of_which_the_change_from_the_perfect_film_eV": 0.62, "shift_with_the_hole_eV": {"r²SCAN": 0.29, "LAK": 0.29, "HSE06": 0.26}}, {"line": "Ga 2p of atom 65", "is": "a metal with a share of the trapped electrons", "neighbours": "O at 1.86, 1.88 and 1.96 Å; nearest metal In at 2.78 Å", "from_the_defect_Å": 1.81, "in_the_perfect_film": "O at 1.82, 1.84, 1.87 and 1.91 Å; nearest metal In at 3.11 Å", "moved_from_there_Å": 0.1, "s_electrons_gained_in_r²SCAN": 0.08, "initial-state_shift_in_r²SCAN_eV": 0.72, "of_which_the_change_from_the_perfect_film_eV": 0.34, "shift_with_the_hole_eV": {"r²SCAN": 0.14, "LAK": 0.14, "HSE06": 0.16}}], "other_atoms_within_4_Å": {"columns": "the atom (and its neighbours), its distance from the defect in Å, its initial-state shift in r²SCAN, and the change in that from the perfect film, in eV", "rows": ["In 18 (4 O, was 5 O) 2.61 0.41 0.33", "O 139 (In2GaZn) 3.03 0.42 -0.17", "O 72 (In3) 3.08 0.35 0.25", "O 167 (In3Zn) 3.11 0.31 0.34", "O 85 (In4) 3.15 0.24 -0.10", "O 75 (In2GaZn) 3.16 0.98 -0.01", "O 88 (In2Ga) 3.24 -0.05 -0.03", "O 165 (In3) 3.26 -0.38 0.24", "O 94 (In4, was In3) 3.27 -0.36 -0.04", "O 142 (In2Ga) 3.33 0.19 0.11", "O 133 (In4) 3.44 0.70 0.06", "Zn 71 (4 O) 3.71 0.26 -0.08", "Ga 61 (4 O) 3.80 0.09 0.21", "In 28 (6 O, was 5 O) 3.82 0.04 0.50", "In 46 (5 O) 3.95 0.09 0.09"]}, "initial-state_shifts_in_r²SCAN_of_the_cell's_104_O": {"mean_change_from_the_perfect_film_of_the_11_within_4_Å_eV": 0.02, "greatest_eV": {"here": 0.98, "at_the_same_sites_in_the_perfect_film": 0.99}, "number_over_+0.8_eV": {"here": 2, "at_the_same_sites_in_the_perfect_film": 1}}, "mean_seconds_for_one_hole_on_16_vCPUs,_with_the_last_two_starting_from_r²SCAN's_orbitals": {"the start in PBEsol": 210, "r²SCAN": 326, "LAK": 503, "HSE06": 2310}, "run_times": ["r²SCAN ground state, with core levels and field gradients, in VASP, 2 runs (176 to 177 atoms): 530 to 959 s each on 16 vCPUs (AMD EPYC, Intel Xeon).", "single points with a core hole in r²SCAN, then LAK, then HSE06, in VASP, 3 runs (176 atoms): 2,720 to 4,177 s each on 16 vCPUs (AMD EPYC).", "LAK ground state, with core levels and field gradients, in VASP (176 atoms): 651 s on 16 vCPUs (AMD EPYC).", "HSE06 ground state, with core levels and field gradients, in VASP (176 atoms): 2,873 s on 16 vCPUs (Intel Xeon)."]}